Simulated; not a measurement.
{"formula": "PdSe2S4Br2", "space_group": "P-1", "property": "band gap", "method": {"name": "HSE06, without phonons or spin–orbit coupling, but for the values that name the coupling", "program": "dft", "known_error": "In our tests on nine compounds of Pd, Pt or Ir without moments, none an oxide, fluoride or chloride, HSE06 missed the measured gap by 0.3 eV on average, either way."}, "notes": ["Coordinates of k are in the reciprocal axes of the conventional cell."], "structure": {"cell": {"a": 4.314, "b": 7.426, "c": 7.939, "alpha": 64.62, "beta": 83.17, "gamma": 84.92}, "sites": [["Pd", "1a", 0, 0, 0], ["Se", "2i", 0.1887, 0.7357, 0.2769], ["S", "2i", 0.0403, 0.5208, 0.7395], ["S", "2i", 0.1242, 0.2409, 0.4818], ["Br", "2i", 0.3934, 0.8517, 0.8413]], "relaxed_in": "r²SCAN+rVV10", "starting_structure": "a calculated one from the Open Quantum Materials Database"}, "values": {"band_gap_eV": 2.11, "gap_type": "direct", "valence_top_at": "zone-boundary point k = (0.5, 0.5, 0.5)", "conduction_bottom_at": "zone-boundary point k = (0.5, 0.5, 0.5)", "least_direct_gap_eV": 2.11, "band_gap_with_spin_orbit_eV": 2.11}, "ground_state": {"method": "r²SCAN+rVV10", "program": "dft", "energy_above_hull_meV_per_atom": 35, "band_gap_eV": 1.32, "magnetic_order": "none"}, "notes_on_the_results": {"notes": ["Spin–orbit coupling doesn't change the gap in r²SCAN on this structure, and so is taken not to change HSE06's."]}, "run_times": {"this_property": ["HSE06 single point with band energies (9 atoms, 72 k-points, bands at 5 k-points): 33 s on 16 vCPUs (Intel Xeon).", "r²SCAN single point (9 atoms, 48 k-points): 12 s on 4 vCPUs (Intel Xeon).", "r²SCAN single point (9 atoms, 180 k-points): 12 s on 16 vCPUs (Intel Xeon).", "r²SCAN single point with band energies (9 atoms, 48 k-points, bands at 176 k-points): 14 s on 16 vCPUs (Intel Xeon).", "r²SCAN single point with band energies (9 atoms, 48 k-points, bands at 7 k-points): 13 s on 4 vCPUs (Intel Xeon).", "r²SCAN+SOC single point with band energies (9 atoms, 48 k-points, with a search for the band edges over many further k-points): 15 s on 16 vCPUs (Intel Xeon).", "Together these used 21 vCPU-minutes.", "Of these, the runs added for a study of the band edges with spin–orbit coupling (methods run: r²SCAN, r²SCAN+SOC) used 13 vCPU-minutes.", "A calculation may also rest on runs that weren't added for it."]}}